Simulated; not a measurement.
{"formula": "Ba2CoF6", "space_group": "Cmce", "property": "lattice thermal conductivity", "of": {"temperature_K": 600}, "method": {"name": "the phonons' Boltzmann equation with three-phonon, four-phonon and isotope scattering but none by spins, and wave-like tunnelling between branches, on forces from r²SCAN+U", "program": "The DFT code, phono3py 4.13 and FourPhonon 1.3, with our own scripts for the force constants", "known_error": "In our tests near 300 K, some in PBEsol, crystals that were too anharmonic for this method or had imaginary modes came out at 0.3 to 4 times the measured value."}, "notes": ["The crystal is taken as perfectly ordered, and any mixing of its elements on one kind of site, as in a solid solution, would usually lower the conductivity, and greatly if their masses differ widely.", "An element's sites are numbered in the order in which the structure lists them.", "Wavevectors q are in the reciprocal axes of the conventional cell. After ≡ comes the shortest equivalent one.", "The remaining notes are on the crystal's structure and ground state.", "In our tests on five chlorides and bromides, the gap in r²SCAN with a U was up to 1.5 eV too narrow. We have tested no fluoride, whose gap may be several eV too narrow.", "r²SCAN+U can choose the wrong magnetic order, or give one to a crystal that really has none."], "caution": "Some of these results are doubtful; see the notes after them.", "values": {"conductivity_W_per_m_K": null}, "structure": {"cell": {"a": 7.881, "b": 10.334, "c": 7.412}, "sites": [["Ba", "8f", 0, 0.1756, 0.3911], ["Co", "4a", 0, 0, 0], ["F", "8f", 0, 0.0779, 0.7359], ["F", "16g", 0.1676, 0.1385, 0.0756]], "relaxed_in": "r²SCAN+U (U = 2.3 eV on Co)", "starting_structure": "a calculated one from the Alexandria database"}, "ground_state": {"method": "r²SCAN+U", "program": "dft", "energy_above_hull_meV_per_atom": 30, "magnetic_order": "ferromagnetic", "kind_of_order_is_decided_in_this_method": false}, "notes_on_the_results": {"notes": ["Those differ slightly, which adds to the error of any difference between the runs, and can by itself fail a check.", "The conductivity isn't settled, since in displacements as large as thermal motion's at 600 K the cubic forces are 37.4% of the harmonic ones, and we trust force constants of the lattice at rest only up to 30%. The fitted force constants give no imaginary phonon.", "Its phonons' widths are on average 9.7% of their frequencies, where we trust this perturbation theory only up to 8%. The solution itself came to 1.42 W/(m K), as a mean over directions. That and the figures below may be far off, and count as no values. In our tests, crystals that were too anharmonic mostly came out at 0.4 to 0.9 times their measured conductivities, but CuI at 4 times. The force constants were fitted to the forces in 78 randomly displaced supercells, with Born charges found by perturbation theory with PBEsol+U, on the crystal as relaxed in that, with a U of 3.32 eV on Co.", "By direction, the solution came to 1.44 W/(m K) along a, 1.46 along b and 1.37 along c.", "The forces are those of the ferromagnetic state that was calculated, at 0 K. Its spins or orbitals then have less symmetry than the crystal, so the fit averages the force constants over their domains, and misses the harmonic forces by 0.7%. Heat that the spins carry is left out, and so is their scattering of phonons. That scattering would lower the lattice's part, above all where the spins are disordered. In our test at 300 K, MnF₂, MnO and MnTe, and NiO and Fe₂O₃ with a U, came out at 0.7 to 1.4 times their measured conductivities, but Cr₂O₃ at 3.4 times.", "The heat capacity is 2.41 MJ/(m³ K). In displacements as large as classical thermal motion's, the cubic forces are 37% of the harmonic ones. The strongest bonds set that figure, which says little of a loosely held atom. Over all the modes, most of which carry little heat, the phonons' widths are on average 9.7% of their frequencies. Four-phonon collisions make 12% of the scattering of those that carry the heat.", "Half of the heat is carried by phonons below 47 cm⁻¹, and nine tenths below 120, in a spectrum that reaches 460. Half is carried by free paths of over 7.2 nm, in modes that hold 1.1% of the heat capacity. Half is carried by phonons that are faster than 2.2 km/s, and half by those that live longer than 2.4 ps. These medians follow whichever modes still carry the heat, so more scattering can raise them.", "By frequency, in steps of 25 cm⁻¹ from zero, the shares of the heat are 16, 39, 19, 10, 6, 2, 1, 1, 1 and 1%, with 4% above 250. By branch, counted from the lowest at each wavevector, the first 6 carry 24, 27, 18, 5, 5 and 2%, and the other 48 together 19%.", "These are the 8 modes with the largest shares of the heat on this mesh of 350 wavevectors, each with its number of equivalent wavevectors, its frequency, speed and lifetime, and their joint share: branch 3 at q = (0, 1/5, 0), ×2, 30 cm⁻¹, 4.6 km/s, 10 ps, 2.8%; branch 2 at q = (1/5, 1/5, 0), ×4, 29 cm⁻¹, 3.4 km/s, 7.7 ps, 2.4%; branch 3 at q = (0, 0, 1/7), ×2, 30 cm⁻¹, 4.7 km/s, 7.2 ps, 1.9%; branch 1 at q = (1/5, 1/5, 1/7), ×8, 26 cm⁻¹, 2.2 km/s, 8.7 ps, 1.9%; branch 1 at q = (1/5, 1/5, 0), ×4, 23 cm⁻¹, 2.2 km/s, 14 ps, 1.8%; branch 3 at q = (1/5, 0, 0), ×2, 43 cm⁻¹, 4.8 km/s, 4.2 ps, 1.8%; branch 2 at q = (1/5, 0, 0), ×2, 15 cm⁻¹, 1.8 km/s, 28 ps, 1.6%; branch 3 at q = (1/5, 1/5, 0), ×4, 46 cm⁻¹, 4.3 km/s, 3.2 ps, 1.6%. The modes nearest Γ also stand for the longer waves that the mesh misses, so their shares, and those of the lowest frequencies, depend on the mesh.", "It would be 10% higher without four-phonon scattering, the same with one isotope of each element, and 1% higher by relaxation times. Tunnelling between modes gives 31% of it, or 0.43 W/(m K), which is left out of the shares of the heat above. Our own correction for the longest sound waves, which phono3py's mesh samples poorly, gives 9% of the conductivity. In grains of 100 nm, whose walls scatter every phonon, it is 1.30 W/(m K), or 92% as much. That includes 0.44 W/(m K) of tunnelling, which was calculated again with the walls' scattering added to the modes' widths. Of the heat in those grains, tunnelling aside, half is carried below 50 cm⁻¹ and nine tenths below 127, and the lowest three branches carry 65%. With tunnelling, the conductivity within such a grain is 1.34 W/(m K) along a, 1.31 along b and 1.25 along c. Tunnelling isn't calculated again for the mean values without four-phonon scattering and with one isotope of each element, but is held at 0.43 W/(m K).", "By the fitted force constants, the lowest optical mode at Γ is 70 cm⁻¹, moving the atoms mostly along b, with 81% of its kinetic energy on Ba and 12% on Co; and the lowest mode of the waves that double the cell, at the zone-boundary point q = (1, 0, 0) ≡ (0, 1, 0), is 34 cm⁻¹, moving the atoms mostly along a, with 79% of its kinetic energy on Ba and 21% on F (20% on F2). Under 40 cm⁻¹ the fit can be off by tens of cm⁻¹, and can hide a weak instability. A mode can be low because its atoms are heavy, so these shares needn't show which atom is held most loosely.", "At 600 K its phonons are strongly damped. Heat then also shifts their frequencies, which is left out, and can change the value by a third or more.", "A separate calculation of its harmonic spectrum, by frozen waves, found no imaginary mode at its own wavevectors.", "The remaining notes are on the crystal's structure and ground state.", "Another structure of this formula, one built by analogy with a form of Ba₂CuF₆, in space group Cmce too but with its atoms arranged differently, lies 28 meV per atom below the crystal.", "Another structure of this formula, one from the Materials Project in space group I4/mmm, lies 23 meV per atom below the crystal.", "The magnetic order is undecided, since the lowest states are too close to rank with confidence."]}, "run_times": {"this_property": ["Drawing of randomly displaced supercells: 1 s on 4 vCPUs (AMD EPYC).", "r²SCAN+U single point, 67 runs (spin-polarised): from 21 s (54 atoms, 4 k-points) to 12 min (90 atoms, 2×2×2 k-mesh) on 16 vCPUs, summing to 3.4 h.", "r²SCAN+U single point, 7 runs (spin-polarised): from 9.3 min (54 atoms, 4 k-points) to 29 min (54 atoms, 2×2×2 k-mesh) on 16 vCPUs, summing to 2.2 h.", "r²SCAN+U single point, 8 runs (90 atoms, 4 k-points, spin-polarised): 11 to 21 min each on 32 vCPUs, summing to 2.2 h.", "r²SCAN+U single point, with its SCF unconverged, 8 runs (90 atoms, 4 k-points, spin-polarised): 4.7 to 12 min each on 16 vCPUs, summing to 70 min.", "PBEsol+U single point, 4 runs (18 atoms, spin-polarised): from 10 s (3×3×3 k-mesh, light settings) to 53 s (36 k-points) on 4 vCPUs (Intel Xeon), summing to 90 s.", "PBEsol+U search for the lowest filling of the orbitals, 2 runs (18 atoms, 8 k-points, spin-polarised, light settings): 10 s to 2.3 min each on 4 vCPUs (Intel Xeon).", "PBEsol+U relaxation, 2 runs (18 atoms, spin-polarised): 9 s (36 k-points, 6 steps) and 29 s (144 k-points, 2 steps) on 16 vCPUs.", "PBEsol+U single point with band energies, 2 runs (18 atoms, 144 k-points, spin-polarised): 12 s (bands at 38 k-points) and 35 s (bands at 76 k-points) on 16 vCPUs.", "PBEsol+U DFPT permittivity and Born charges with their ground state (18 atoms, 36 k-points, further k-points of its own for the field's response, spin-polarised): 1.8 min on 16 vCPUs (Intel Xeon).", "phono3py and FourPhonon, phonon Boltzmann transport with three-phonon scattering and randomly sampled four-phonon processes, after a fit of force constants to given forces (18 atoms, 350 three-phonon q-points): 2.3 min on 16 vCPUs (AMD EPYC).", "Together these used 180 vCPU-hours."]}}